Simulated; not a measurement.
{"film": "Mo", "face": "Mo(110)", "precursor": "MoOCl3", "co_reactants": ["H2"], "about": "A calculated cycle of thermal atomic layer deposition (ALD), in growth on one face of the film itself, so it says nothing of nucleation on another material. Its values are calculated, and use a measurement only where they say so. The precursor and the process may never have been tried, and volatility wasn't calculated. * marks an adsorbed species, (g) a gas and (s) a solid. Formulas show which atoms are joined, and no multiple bonds.", "caveat": "In rev-vdW-DF2's tests of this slab with Cl, CO and an adatom, a finer k-mesh than the energies' moved an energy of adsorption by up to 0.03 eV (1.5%), a wider cell (where the site was the same) by 0.02 eV (0.8%), and more held layers by 0.02 eV (0.9%), where the percentages are of those energies' mean size.", "series": ["Thermal ALD on Mo(110) with H2, in which the metal's precursor changes", "Thermal ALD on Mo(110) from MoOCl3, in which the co-reactant changes", "Thermal ALD from MoOCl3 and H2, in which the film or its face changes"], "conditions": "MoOCl3 at 10 Pa for 2 s, then H2 at 100 Pa for 10 s, each followed by 5 s in vacuum. Single MoOCl3 units are in equilibrium with larger molecules, which are taken to land as such units with no barrier.", "method": {"slab": "The slab was cut from the crystal at rev-vdW-DF2's lattice (a = 3.149 Å), and is 6.7 Å thick, with its lowest 50% of atoms held.", "dft": "Plane-wave PAW DFT in our DFT code. Each adsorbed fragment and each step was calculated alone on a slab about 11 to 14 Å wide. Learned potentials proposed poses and paths, and rev-vdW-DF2 gave the structures and the adsorbates' harmonic vibrations. r²SCAN+rVV10, optB88-vdW and RPBE are single points on those. optB88-vdW is close kin to rev-vdW-DF2, so their agreement shows little. RPBE has no dispersion, and can leave a molecule unbound on those structures, which acts as a false barrier to its landing, so its kinetics means little for bulky precursors.", "network": "The steps were listed by rule: the loss of each ligand, the scissions of small fragments, chosen transfers of H and of ligands, and the ways to volatile products. A step outside that list may be faster. A metal complex or silane that any of our cycles doses is taken only in the pose in which it lands, even where a step makes it on the face. Some have a form that is lower by 0.2 to about 2 eV, so such a step can be far too slow.", "rates": "Harmonic transition-state theory, on the adsorbates' own modes less a saddle's lowest, with those under 50 cm⁻¹ raised to that, and ideal gases with their full entropy. There's no tunnelling, and equivalent paths count once. Diffusion and a molecule's landing in its adsorbed state are assumed to have no barrier. An atom joins or leaves a solid, with no barrier, as a bare adatom. On a flat face a lone one usually lies well above the solid, so the last ligand may leave more easily at a real step or island. A metal atom can also do so with one of the face's O, as at a kink, and in a further run with one halogen. Either can give etching, which may or may not be real. Where DFT's layers of a compound film's own elements, or of Al or Zn, gather into islands, atoms also pass straight between those and the solids, which can speed etching as well as growth, though a step's values are a lone adatom's. Other atoms first have to leave theirs.", "simulation": "Our own mean-field rate equations, with 15 sites a nm² and nothing fitted to measurements, ran from the clean face for up to 100 cycles. Residues can go on building up for thousands, so even a growth that isn't marked as still changing may later fall, or stop. By-products never return, one with a metal, Si or B but no C or H leaves no faster than its vapour pressure in that functional allows (where it isn't also a reactant, and the calculated solids and 100 Pa of O2 can make it up; RPBE's is often many powers of ten above the others', and can give false etching), and the face keeps its structure. In a cycle, residues stay on top and block the face, and a solid that their chemical potentials favour is only noted. The precursor was also run by itself, on the steps that all its cycles on this face share, and once more with its metal's carbides, nitrides, oxides and phosphides free to grow and one atomic layer of the film within reach. Any carbon of its own can also become graphite, with no barrier, in a third such run, and in no other. In those three its own O, and its N except on a nitride, are crowded as its other fragments are. No other solid has a surface of its own, so the model can miss the growth of an oxide that ends a real window. The cycles ended sooner only where they repeated exactly, or were very slow to integrate. Any others are marked as still changing if their deposit varied by over 5% plus 0.005 atoms a nm² in the last 30, unless they swing. A swing's mean can depend on the time steps. Bare foreign adatoms that are under 1e-20 a site name no solid, unless the face also holds islands of them, or bare carbon chains.", "crowding": "A fragment's binding weakens as in DFT's layers of it, or of one with the same two or more atoms other than H, and steeply beyond the densest, which a small cell can make too sharp for a large ligand. Any other, and NH3, is raised by the layer's spreading pressure times its van der Waals footprint, and if it's volatile by at most its binding. Any attraction in DFT's layers is left out, unless single atoms gather into islands. A gas with a calculated vapour pressure counts as volatile above 1e-4 Pa, a sharp switch that can itself start or stop the growth. Only this cycle's own layers lend their curves, so another cycle on this face may crowd the same fragment differently. A molecule that may lie on top of the layer takes almost no room, so one that evaporates slowly can pile up past a layer. A metal complex's saddle is raised as its reactants are, and any other by the mean of its two sides. There are no hydrogen bonds between unlike species, so NH3 and H2O are hindered too much. In 5678 of our rev-vdW-DF2 calculations of a fragment or a saddle in a layer of another, made after this rule was chosen, the mean rise was 0.52 eV, and 0.80 eV by this rule, whose mean error was 0.50 eV (77% of the rises' mean size). 40% of those layers were of O, CO, Cl or F, and 75% on pure metals. A full layer can jam, since a step's products need their whole size in it, which can give a false lack of growth. Growth can be very sensitive to those sizes: making one residue 7% smaller cut one cycle's a hundredfold, and giving fragments that differ only in H their own sizes, in place of one, moved some onsets by over 200 K, in several functionals alike. The model also assumes that H crowds only H, that bare metal atoms crowd only each other, that a co-reactant's own O, N, halogen, Si, B, Al or Zn species crowd only each other (but for O beside a halide or oxide precursor), and that all the rest crowd each other. In DFT's layers those groups do crowd each other. The assumption stands in for a real layer's defects and for reactions on top of it, so the groups' amounts can add up to more than a real face holds. One further run has a single group."}, "checks_against_measurements": ["This model missed our pass mark against published processes (70% of each outcome right, and temperatures within 50 K, better than guessing their median and 75% in order). So did an earlier version, whose cases guided its changes. It ran at its own doses, on flat faces, and is fitted to no case, but wasn't built blind to any. Growth counted, self-limited or not, at any temperature that the paper tried, unless one foreign solid stayed favoured. The figures are rev-vdW-DF2's. Its new cases are too few for a pass. Of 6 processes that grew the metal, it grew it in 3, but all of those are just old cases with one more dose. In 6 that grew an oxide or a nitride, it grew no metal, but nothing else either. For 7 precursors, its temperatures of decomposition were a mean 219 K from the published ones (42% of the absolute temperature; +162 K with its sign), or 120 K (23%; +40 K) if their carbon can become graphite, against 85 K for guessing their median. Many of the published ones are only upper bounds, and one is disputed. On the old cases, which are no test of the changes, it grew the metal in 19 of the 24 that did (RPBE in 4, and rev-vdW-DF2 in 2 if every adsorbate crowds every other), and wrongly in 3 of the 11 that didn't. It was off by 78 K (16%; +58 K) in 18 lowest reported temperatures of growth, against 47 K for guessing, and by 267 K (50%; +255 K) in 8 of decomposition, or 126 K (24%; +37 K) with graphite, against 86 K. Temperatures outside 50 to 650 °C count as those ends, and without graphite 9 of the 15 precursors didn't decompose below 650 °C. Most of the processes that grew the metal burn the ligands of Ru, Rh or Ir, and none confirms the model's growth from a chloride, or of a silicide or an aluminide.", "Against the tabulated enthalpies of 26 whole reactions of 12 precursors (halides, carbonyls and RuO₄), for each molecule of precursor, the mean absolute error was 1.57 eV (47% of the mean size) in rev-vdW-DF2, 1.59 (47%) in r²SCAN+rVV10, 1.94 (57%) in optB88-vdW and 1.76 (52%) in RPBE. Every one was too far uphill in every method, so the methods' spread doesn't show this error. VASP repeated three of them in all but RPBE, and was a further 0.05 to 0.36 eV uphill (2% to 13% of the error). In rev-vdW-DF2, 93 differences between them of over 0.3 eV (5.1 on average) were 15% off, and 95% had the right sign. So rev-vdW-DF2 missed our pass mark (0.5 eV and 15%). For 3 that burn two precursors' ligands, the mean absolute error was 5.53 eV (8.9% of the mean size) in rev-vdW-DF2, 4.46 (7.1%) in r²SCAN+rVV10, 5.67 (9.1%) in optB88-vdW and 4.88 (7.8%) in RPBE. So rev-vdW-DF2 missed our pass mark (the same).", "Against 15 barriers of small molecules on Ru, Rh, Ir and NiAl, derived from measurements (three are those of functionals that match molecular beams, one of them RPBE), the mean absolute error was 0.41 eV (46% of the mean size) in rev-vdW-DF2, 0.50 (55%) in r²SCAN+rVV10, 0.35 (39%) in optB88-vdW and 0.16 (18%) in RPBE. On average rev-vdW-DF2 put the 7 from the gas 0.56 eV (77%) too low, the 5 splittings on the surface 0.29 eV (31%) too low and the 3 recombinations 0.28 eV (22%) too high. In rev-vdW-DF2, 29 differences between them of over 0.2 eV (0.87 on average) were 58% off, and 86% had the right sign. So rev-vdW-DF2 missed our pass mark (0.2 eV and 25%, with differences under 50% off and 85% right in sign). RPBE met it. Trends between faces are barely tested. No measured case had a halogen, a precursor or a large ligand, or was on Mo or a silicide.", "Against 9 binding energies of H, O and small molecules on Ru, Rh and Ir, derived from measurements, the mean absolute error was 0.33 eV (29% of the mean size) in rev-vdW-DF2, 0.49 (43%) in r²SCAN+rVV10, 0.33 (29%) in optB88-vdW and 0.29 (25%) in RPBE. In rev-vdW-DF2, all of them were too strong. RPBE's error is mostly that of NH₃ and two alkanes, which it binds too weakly or not at all. In rev-vdW-DF2, 7 differences between them of over 0.2 eV (0.61 on average) were 25% off, and 100% had the right sign. So rev-vdW-DF2 missed our pass mark (0.2 eV and 25%, with differences under 50% off and 85% right in sign). Trends between faces are barely tested. No measured case had a halogen, a precursor or a large ligand, or was on Mo or a compound."], "this_network": {"fragments": 25, "steps": {"with a saddle": 28, "with no saddle on their lowest proposed path": 3, "with an estimated top": 3, "dropped, since a fragment of theirs falls apart by itself": 4, "left out for want of a value": 1}, "layers": 4, "left_out": ["MoCl* + H* → Mo* + HCl*"]}, "how_steps_are_given": "Each functional's list is the reaction energy and the barrier (electronic, in eV), and log10 of the rate constant per second at 200, 300 and 400 °C. All are for the bare face, and count from reactants that lie apart, so crowding changes them. A rate is the constant times each reactant's coverage, and a landing's is for one site at its dose's pressure. The bonds and the prefactor are rev-vdW-DF2's, and the prefactor goes with the electronic barrier at 300 °C. The lists of fastest steps rank only scissions, chosen transfers and desorption, and not additions or most other reverse steps, which may be faster.", "cycle": {"simulation": "rev-vdW-DF2's at 275 °C", "outcome": "unlimited growth", "its last cycle's balance for each Mo atom, to two figures, without traces but with side reactions, which an endless supply of gas can make huge": "0.071 [MoOCl3]2(g) + 290000 MoOCl3(g) + 0.28 H2(g) → Mo(s) + 3.5 MoOCl4(g) + 140000 MoCl4(g) + 140000 MoO2Cl2(g) + 0.57 HCl(g)", "doubt": "For its gases to leave at 275 °C, the model's crowding has to weaken their binding: MoO2Cl2's by at least 2.9 eV, MoCl4's by at least 3.6 eV and MoOCl4's by at least 4.0 eV. On a real face they may stay, or react in another way.", "route": "One closed route along that cycle's net flows, for one unit of Mo. Others run beside it, so its net reaction needn't be the balance. By rev-vdW-DF2's free energies, about 1e-2 Pa of each by-product would stop it, and the model lets none build up. On balance this route takes up no H2.", "net": {"reaction": "6 MoOCl3(g) → Mo(s) + 4 MoOCl4(g) + MoO2Cl2(g)", "electronic energy, and free energy at 200, 300 and 400 °C with each gas at 1 bar, in eV": {"rev-vdW-DF2": [-1.16, 0.78, 1.17, 1.56], "r²SCAN+rVV10": [-0.24, 1.7, 2.09, 2.48], "optB88-vdW": [-0.93, 1.02, 1.4, 1.79], "RPBE": [0.4, 2.34, 2.73, 3.12]}, "agreement": "The functionals agree on the sign at 300 °C, where they differ by up to 1.56 eV, or 84% of its mean size.", "by_other_methods": {"about": "Enthalpy at 298 K, partly from measurement. The gases and the solid's free atoms are in each method, in Gaussians, with rev-vdW-DF2's vibrations. The atoms condense by their elements' measured enthalpies of sublimation (CRC Handbook, 2000), and a compound forms from its elements in rev-vdW-DF2. It has no spin–orbit coupling, whose lowering of a heavy atom would put deposition further downhill. No rate or simulation uses it. Against the tabulated enthalpies of 12 reductions of gaseous halides and oxides by H₂, the mean absolute error was 0.46 eV (20% of the mean size) in ωB97M-V, 0.55 (23%) in ωB97M(2) and 0.35 (15%) in CCSD(T). So ωB97M-V missed our pass mark (0.5 eV and 15%). On the 26 reactions by which the slabs' methods were checked, the mean absolute error was 0.72 eV (21% of the mean size) in ωB97M-V, 0.85 (25%) in ωB97M(2) and 0.32 (9.4%) in CCSD(T). On the 3 that burn ligands, the mean absolute error was 1.68 eV (2.7% of the mean size) in ωB97M-V, 1.68 (2.7%) in ωB97M(2) and 0.32 (2.1%) in CCSD(T) (on the 1 that gave a value). No scored case had Rh or Ir.", "enthalpy_at_25_°C_eV": {"CCSD(T)": -0.01, "ωB97M-V": 0.81, "ωB97M(2)": 0.04}}}, "doses": [{"dose": "MoOCl3", "sum": "6 MoOCl3(g) → Mo(s) + 4 MoOCl4(g) + MoO2Cl2(g)", "steps": [{"step": "MoOCl3(g) → MoOCl3*", "times": "6", "rev-vdW-DF2": [-5.36, 0.0, 3.7, 3.7, 3.7], "r²SCAN+rVV10": [-5.81, 0.0, 3.7, 3.7, 3.7], "optB88-vdW": [-5.28, 0.0, 3.7, 3.7, 3.7], "RPBE": [-3.18, 0.0, 3.7, 3.7, 3.7]}, {"step": "MoOCl3* → MoOCl2* + Cl*, with no saddle by assumption", "note": "Many starts of MoOCl3* fell apart as they relaxed on the learned potential PET-MAD, so the simulation lets it split and rejoin with no saddle, beside any path that has one. DFT didn't test that.", "reaction_energy_eV": {"rev-vdW-DF2": -0.36, "r²SCAN+rVV10": -0.29, "optB88-vdW": -0.4, "RPBE": -0.56}}, {"step": "MoOCl3* + Cl* → MoOCl4*", "times": "5", "rev-vdW-DF2": [1.06, 1.06, 1.4, 3.3, 4.7], "r²SCAN+rVV10": [1.11, 1.11, 0.9, 3.0, 4.4], "optB88-vdW": [1.06, 1.06, 1.3, 3.3, 4.7], "RPBE": [0.89, 0.89, 3.2, 4.9, 6.0], "bonds_at_the_saddle": "Mo–Cl 2.58 Å", "log10_prefactor": 12.7}, {"step": "MoOCl4* → MoCl4* + O*", "note": "In DFT further bonds parted beyond its top.", "rev-vdW-DF2": [-1.16, 0.16, 10.8, 11.0, 11.2], "r²SCAN+rVV10": [-1.18, 0.18, 10.5, 10.8, 11.0], "optB88-vdW": [-1.22, 0.12, 11.1, 11.4, 11.5], "RPBE": [-1.12, 0.12, 11.1, 11.3, 11.5], "bonds_at_the_saddle": "Mo–O 2.56 Å", "log10_prefactor": 12.4}, {"step": "MoOCl4* → MoOCl4(g)", "times": "4", "rev-vdW-DF2": [6.07, 6.07, -46.6, -35.5, -27.7], "r²SCAN+rVV10": [6.79, 6.79, -54.3, -41.8, -33.1], "optB88-vdW": [5.98, 5.98, -45.6, -34.7, -27.0], "RPBE": [3.88, 3.88, -23.3, -16.2, -11.3], "log10_prefactor": 17.9}, {"step": "MoCl4* → MoCl2* + 2 Cl*, with no saddle by assumption", "note": "Many starts of MoCl4* fell apart as they relaxed on the learned potential PET-MAD, so the simulation lets it split and rejoin with no saddle, beside any path that has one. DFT didn't test that.", "reaction_energy_eV": {"rev-vdW-DF2": -0.99, "r²SCAN+rVV10": -0.95, "optB88-vdW": -0.99, "RPBE": -1.17}}, {"step": "MoOCl2* + O* → MoO2Cl2*", "note": "In DFT further bonds parted beyond its top.", "rev-vdW-DF2": [0.33, 0.62, 5.9, 7.1, 7.9], "r²SCAN+rVV10": [0.31, 0.66, 5.4, 6.7, 7.5], "optB88-vdW": [0.39, 0.61, 6.0, 7.1, 7.9], "RPBE": [0.53, 0.61, 6.0, 7.1, 7.9], "bonds_at_the_saddle": "Mo–O 2.79 Å", "log10_prefactor": 12.5}, {"step": "MoO2Cl2* → MoO2Cl2(g)", "rev-vdW-DF2": [4.99, 4.99, -34.5, -25.3, -18.9], "r²SCAN+rVV10": [5.57, 5.57, -40.6, -30.4, -23.3], "optB88-vdW": [4.94, 4.94, -33.9, -24.9, -18.6], "RPBE": [2.88, 2.88, -12.0, -6.7, -3.1], "log10_prefactor": 18.6}, {"step": "MoCl2* → MoCl* + Cl*", "rev-vdW-DF2": [0.04, 0.38, 8.8, 9.5, 10.0], "r²SCAN+rVV10": [-0.01, 0.35, 9.1, 9.8, 10.2], "optB88-vdW": [0.06, 0.4, 8.6, 9.3, 9.9], "RPBE": [0.11, 0.49, 7.7, 8.6, 9.2], "bonds_at_the_saddle": "Mo–Cl 2.88 Å", "log10_prefactor": 12.8}, {"step": "MoCl* → Mo* + Cl*", "rev-vdW-DF2": [-0.3, 0.09, 11.7, 11.9, 12.0], "r²SCAN+rVV10": [-0.32, 0.08, 11.8, 12.0, 12.1], "optB88-vdW": [-0.28, 0.09, 11.7, 11.9, 12.0], "RPBE": [-0.19, 0.14, 11.2, 11.5, 11.6], "bonds_at_the_saddle": "Mo–Cl 2.72 Å", "log10_prefactor": 12.7}, {"step": "Mo* → Mo(s)", "reaction_energy_eV": {"rev-vdW-DF2": -1.12, "r²SCAN+rVV10": -1.18, "optB88-vdW": -1.03, "RPBE": -0.99}}]}]}, "competing_reactions": {"fastest_steps_of_each_reactant_and_ligand": {"MoOCl3*": [{"step": "MoOCl3* → MoOCl2* + Cl*, with no saddle by assumption", "values": "as above"}, {"step": "MoOCl3* → MoOCl2* + Cl*", "rev-vdW-DF2": [-0.36, 0.2, 10.3, 10.6, 10.9], "r²SCAN+rVV10": [-0.29, 0.24, 9.9, 10.3, 10.6], "optB88-vdW": [-0.4, 0.18, 10.5, 10.9, 11.1], "RPBE": [-0.56, 0.17, 10.6, 10.9, 11.1], "bonds_at_the_saddle": "Mo–Cl 3.12 Å", "log10_prefactor": 12.4}, {"step": "MoOCl3* → MoCl3* + O*", "note": "In DFT further bonds parted beyond its top.", "rev-vdW-DF2": [0.12, 0.57, 6.6, 7.6, 8.4], "r²SCAN+rVV10": [0.18, 0.62, 6.0, 7.2, 8.0], "optB88-vdW": [0.08, 0.53, 7.0, 8.0, 8.7], "RPBE": [-0.21, 0.46, 7.8, 8.6, 9.2], "bonds_at_the_saddle": "Mo–O 2.72 Å", "log10_prefactor": 12.6}, {"step": "MoOCl3* → MoOCl3(g)", "rev-vdW-DF2": [5.36, 5.36, -37.1, -27.3, -20.4], "r²SCAN+rVV10": [5.81, 5.81, -41.9, -31.3, -23.8], "optB88-vdW": [5.28, 5.28, -36.2, -26.6, -19.8], "RPBE": [3.18, 3.18, -13.8, -8.1, -4.1], "log10_prefactor": 19.8}], "H2*": [{"step": "H2* → 2 H*", "rev-vdW-DF2": [-1.01, 0.07, 12.9, 12.9, 13.0], "r²SCAN+rVV10": [-1.13, 0.05, 13.0, 13.1, 13.1], "optB88-vdW": [-0.99, 0.09, 12.7, 12.8, 12.8], "RPBE": [-0.95, 0.07, 12.9, 12.9, 12.9], "bonds_at_the_saddle": "H–H 1.02 Å", "log10_prefactor": 13.5}, {"step": "H2* → H2(g)", "rev-vdW-DF2": [0.4, 0.4, 10.5, 11.1, 11.6], "r²SCAN+rVV10": [0.49, 0.49, 9.5, 10.3, 10.9], "optB88-vdW": [0.35, 0.35, 11.0, 11.6, 11.9], "RPBE": [0.21, 0.21, 12.6, 12.8, 13.0], "log10_prefactor": 14.7}]}, "the_precursor_alone": {"about": "One dose and purge of the precursor on the clean face at 400 °C, in rev-vdW-DF2's simulation.", "gases_given_off_less_taken_up_per_nm2": {"MoOCl3(g)": -42000, "MoCl4(g)": 21000, "MoO2Cl2(g)": 21000, "MoOCl4(g)": 1.0, "MoOCl2(g)": 0.3, "MoCl3(g)": 0.089}, "left_on_each_nm2": {"O*": 8.6, "Cl*": 4.0}, "doubt": "For its gases to leave at 400 °C, the model's crowding has to weaken their binding: MoCl4's by at least 3.1 eV, MoO2Cl2's by at least 2.4 eV, MoOCl4's by at least 3.6 eV and MoOCl2's by at least 2.4 eV. On a real face they may stay, or react in another way.", "one_of_its_routes": "MoOCl3(g) → 1/2 MoCl4(g) + 1/2 MoO2Cl2(g)", "steps": [{"step": "MoOCl3(g) → MoOCl3*", "values": "as above"}, {"step": "MoOCl3* → MoOCl2* + Cl*, with no saddle by assumption", "times": "1/2", "values": "as above"}, {"step": "MoOCl3* + Cl* → MoOCl4*", "times": "1/2", "values": "as above"}, {"step": "MoOCl4* → MoCl4* + O*", "times": "1/2", "values": "as above"}, {"step": "MoCl4* → MoCl4(g)", "times": "1/2", "rev-vdW-DF2": [5.74, 5.74, -42.1, -31.6, -24.3], "r²SCAN+rVV10": [5.91, 5.91, -43.9, -33.1, -25.5], "optB88-vdW": [5.64, 5.64, -41.0, -30.7, -23.5], "RPBE": [3.59, 3.59, -19.2, -12.7, -8.2], "log10_prefactor": 18.9}, {"step": "MoOCl2* + O* → MoO2Cl2*", "times": "1/2", "values": "as above"}, {"step": "MoO2Cl2* → MoO2Cl2(g)", "times": "1/2", "values": "as above"}]}, "by_thermodynamics": {"about": "Each reactant's most favourable overall reaction by itself or with the film, whatever its rate, among the calculated solids and this network's gases, by rev-vdW-DF2's free energy at 300 °C.", "MoOCl3": {"reaction": "Mo(s) + MoOCl3(g) → 3/2 MoCl2(s) + 1/2 MoO2(s)", "electronic energy, and free energy at 200, 300 and 400 °C with each gas at 1 bar, in eV": {"rev-vdW-DF2": [-2.56, -1.25, -0.99, -0.74], "r²SCAN+rVV10": [-2.8, -1.49, -1.23, -0.97], "optB88-vdW": [-2.76, -1.45, -1.2, -0.94], "RPBE": [-0.93, 0.38, 0.64, 0.9]}, "agreement": "The functionals disagree on the sign at 300 °C, where they differ by up to 1.87 eV, or 184% of its mean size."}, "H2": "none"}, "decomposition_in_the_gas": {"method": "Single points in Gaussian bases in our DFT code, on PBE0-D3(BJ) structures, for the single steps that a search with the learned potential OrbMol-v2 found likeliest. Saddles have transition-state theory's rates, and bonds that break without one a ceiling, from rejoining at every collision. The rates are for 10 Pa of the vapour in 100 Pa of N2, and are forward ones alone, so less is lost where the products rejoin. Surfaces, chains and routes of several steps aren't counted, and can be far faster. Against 5 measured rates of silanes' and aluminium alkyls' eliminations at high pressure, the rates were off by a mean factor of 18.1 in ωB97M-V, 19.8 in PBE0-D3(BJ) and 86.0 in r²SCAN-D4. As free-energy barriers, in ωB97M-V, 8 differences between them of over 0.2 eV (0.68 on average) were 29% off, and 100% had the right sign. So ωB97M-V missed our pass mark (tenfold, with differences under 50% off and 85% right in sign). No transition metal's rate was checked, nor the slowing at low pressure. These rates aren't in the simulation.", "MoOCl3": {"fastest_at_400_°C": "MoOCl3 → MoOCl2 + Cl", "doubts": ["Some of these results are doubtful; see the notes after them."], "log10 of a ceiling on the calculated channels' forward rate per second at 200, 300 and 400 °C": {"ωB97M-V": [-18.6, -13.0, -9.1], "PBE0-D3(BJ)": [-19.8, -13.9, -9.9], "r²SCAN-D4": [-22.2, -15.8, -11.4], "ωB97M(2)": [-19.8, -13.9, -9.8], "CCSD(T)": [-18.5, -12.8, -9.0]}, "notes_on_the_results": {"doubts": ["The splitting of Mo2O2Cl6 isn't counted as decomposition. In ωB97M-V, 31.3% of the formula units in 10 Pa are single MoOCl3 at 100 °C, and 100% at 400 °C. The total lacks their reactions with each other, and the oligomers' own channels."]}}, "H2": {"fastest_at_400_°C": "H2 → 2 H", "log10 of a ceiling on the calculated channels' forward rate per second at 200, 300 and 400 °C": {"ωB97M-V": [-39.8, -31.6, -25.8], "PBE0-D3(BJ)": [-38.0, -30.1, -24.5], "r²SCAN-D4": [-39.4, -31.3, -25.6], "ωB97M(2)": [-39.8, -31.6, -25.8], "CCSD(T)": [-40.2, -31.9, -26.1]}}}}, "simulated_growth": {"about": "Simulated every 25 °C. Growth is the metal's atoms a nm² in the last cycle, and counts from 0.15. It's unlimited, as in chemical vapour deposition, if it's over 30 or if a dose of the precursor by itself still deposits over a quarter as much after 200 to 1,900 s of it, on the shared steps, which lack any traps or routes that this cycle's add. That deposit may then still be changing, by tenfold or more. What one reactant deposits otherwise is named at about that share, and etching is a net loss of the metal. Such rates assume an endless supply of gas. Self-limited growth needn't be saturated, since the cycle may clear the residues that stop a reactant by itself. A window is where growth is self-limited, the metal's share of the deposit is within 9 at.% of the film's, the precursor doesn't go on depositing with its residues, and no foreign solid is named. One is named only if it's favoured at the end of every dose (in unlimited growth, of the precursor's), among the elements and the incomplete set of compounds, nearly all binary, that were calculated. The face also has to hold over one atom a nm² of each of its foreign elements, even if only in whole ligands, so a solid may be favoured within a window too. Of several, the one that gains most for each of its atoms is named, though another may be more stable. Wherever growth passed those tests as self-limited, up to five cycles were also run with the precursor's dose 100 times as long, and likewise with that of any co-reactant with Al or Zn. The precursor's part of a deposit is its metal, and that co-reactant's is all the rest. Unless that part was then under 4.5 atoms a nm², or under 7.5 times the usual growth, whole runs followed with the dose 10 and 100 times as long, and one that swings gives its mean. A rise from one length to the next is steep if each usual dose's length adds over 0.15 atoms a nm², and over a quarter of the usual growth. Growth doesn't count as self-limited where that part passes 45 atoms a nm² (80 for the precursor on a metal, with a co-reactant of Si or B, or with one of Al or Zn where the precursor alone deposits under 0.15) with or after a steep rise, even if it then levels off. Where the hundredfold dose gave under 45, but over 13.5 and over 22.5 times the usual growth, a dose 1,000 times as long was run too, which counts only if its own rise is steep. All those runs start from the clean face, which a longer dose can poison sooner, so a rise can be missed. The amounts are given up to 400 °C, and not for the further runs. All four functionals put every checked deposition from a halide, a carbonyl or RuO4 too far uphill, by about half of its enthalpy's mean size, so a lack of growth, or etching, may be false even where they agree.", "doubt": "MoCl3 or MoCl4 or MoOCl2 leaves as fast as its vapour pressure in the model allows at 50 to 150 and 350 to 375 °C in optB88-vdW. That rate is an upper bound, and the pressure can be several powers of ten off, so any etching, onset or end of growth there is unsure. Growth counts as self-limited at 425 to 650 °C in rev-vdW-DF2; 400 to 575 °C in optB88-vdW, though it's unlimited at a lower temperature. Only thresholds tell the two apart, so it may still rise in step with the dose. Up to 400 °C the film is etched as MoCl4 in only some functionals (350 to 400 °C in RPBE), so that may be their error. Near or below the simulated amounts of O*, DFT's layers rebuild the face or react, so their saturation is unsure, and a real face may go on reacting.", "rev-vdW-DF2": {"°C": [100, 150, 200, 250, 300, 350, 400], "Mo in a cycle": [0, 0, 0.006, 0.13, 0.18, 0.28, 0.59], "Mo from the precursor alone": [0, 0, 0.0059, 0.13, 0.14, 0.14, 0.18], "at_250_°C_where_the_cycles_give_no_growth": {"left_on_each_nm2": {"O*": 11, "Cl*": 2.3}, "most_limiting_step": "MoOCl4* → MoOCl4(g), in the dose and purge of MoOCl3. Its barrier on the bare face is 6.07 eV. Made ten times faster both ways, it raises the growth a few cycles later from 0.13 to 0.84, the most of 11 tried that pile up no residue. Over the last 20 of 200 more cycles the mean growth is 0.84 with that haste, and 0.13 without."}}, "r²SCAN+rVV10": {"outcomes": {"50 to 125 °C": "no growth of Mo", "150 to 425 °C": "no growth of Mo, with solid MoO2 favoured", "450 to 650 °C": "no growth of Mo"}, "°C": [100, 150, 200, 250, 300, 350, 400], "Mo in a cycle": [0, 0, 0, 0, 0, 0, 0], "Mo from the precursor alone": [0, 0, 0, 0, 0, 0, 0], "at_400_°C_where_the_cycles_give_no_growth": {"left_on_each_nm2": {"O*": 14}}}, "optB88-vdW": {"°C": [100, 150, 200, 250, 300, 350, 400], "Mo in a cycle": [0, 0, 0.0056, 0.071, 0.1, 0.2, 0.4], "Mo from the precursor alone": [0, 0.0054, 0.0056, 0.067, 0.069, 0.081, 0.076], "atoms a nm² in a cycle with longer doses of MoOCl3": {"400 °C": {"times as long": [1, 10, 100], "Mo": [0.4, 1.1, 7.9]}}, "at_325_°C_where_the_cycles_give_no_growth": {"left_on_each_nm2": {"O*": 10, "Cl*": 2.2}, "most_limiting_step": "MoOCl4* → MoOCl4(g), in the dose and purge of MoOCl3. Its barrier on the bare face is 5.98 eV. Made ten times faster both ways, it raises the growth a few cycles later from 0.13 to 0.61, the most of 12 tried that pile up no residue. Over the last 20 of 200 more cycles the mean growth is 0.61 with that haste, and 0.13 without."}}, "RPBE": {"outcomes": {"50 to 275 °C": "no growth of Mo", "300 °C": "self-limited growth", "325 °C": "no growth of Mo", "350 to 650 °C": "etching"}, "°C": [100, 150, 200, 250, 300, 350, 400], "Mo in a cycle": [0, 0, 0, 0.028, 0.17, -0.29, -1.4], "Mo from the precursor alone": [0, 0, 0, 0, 0, 0, -2.0], "at_275_°C_where_the_cycles_give_no_growth": {"left_on_each_nm2": {"O*": 4.5, "Cl*": 3.7}, "most_limiting_step": "Cl* + H* → HCl*, in the dose and purge of H2. Its barrier on the bare face is 2.33 eV. Made ten times faster both ways, it raises the growth a few cycles later from 0.1 to 0.29, the most of 19 tried that pile up no residue. Over the last 20 of 200 more cycles the mean growth is 0.29 with that haste, and 0.1 without."}}, "rev-vdW-DF2, if every adsorbate crowds every other": {"50 to 250 °C": "no growth of Mo", "275 to 425 °C": "unlimited growth", "450 to 650 °C": "self-limited growth"}, "rev-vdW-DF2, if a metal atom can join or leave the film with one halogen, as at a kink": {"50 to 250 °C": "no growth of Mo", "275 to 525 °C": "unlimited growth", "550 to 625 °C": "self-limited growth", "650 °C": "etching"}}, "one_simulated_cycle": {"about": "Cycle 17 of rev-vdW-DF2's simulation at 275 °C, on each nm². Only the largest amounts are given.", "doses": [{"dose": "MoOCl3", "gases_given_off_less_taken_up": {"MoOCl3(g)": -49000, "MoO2Cl2(g)": 24000, "MoCl4(g)": 24000, "MoOCl4(g)": 0.58, "[MoOCl3]2(g)": -0.012}, "left_after_its_purge": {"O*": 8.8, "Cl*": 3.6}}, {"dose": "H2", "gases_given_off_less_taken_up": {"HCl(g)": 0.096, "H2(g)": -0.051}, "left_after_its_purge": {"O*": 8.8, "Cl*": 3.5}}]}, "simulated_window_up_to_400_°C": {"rev-vdW-DF2": "none", "r²SCAN+rVV10": "none", "optB88-vdW": "400 °C", "RPBE": "300 °C", "agreement": "The functionals disagree on whether there is one.", "rev-vdW-DF2, if every adsorbate crowds every other": "none", "rev-vdW-DF2, if the steps whose tops weren't found have no barrier": "none", "rev-vdW-DF2, if a metal atom can join or leave the film with one halogen, as at a kink": "none"}}